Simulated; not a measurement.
{"formula": "NbV3O8", "space_group": "Cm", "property": "electric field gradients and quadrupole couplings", "method": {"name": "r²SCAN+U (U = 1 eV on V)", "program": "dft", "known_error": "In our tests on 74 crystals, none a known magnet or with a U, 83 quadrupole couplings lay typically 10% from the measured ones, but small ones can be far off, and in four salts with nearly degenerate d orbitals Fe's Mössbauer splittings were mostly 1.6 to 3 times too large."}, "notes": ["The gradients are for atoms at rest. Vzz is the tensor's principal value of largest size. A coupling is the size of eQVzz/h, for the isotope's tabulated quadrupole moment Q (Stone, IAEA, INDC(NDS)-0833, 2021). A site's number counts its element's sites in the structure's order.", "The gradients are those of the magnetic state, whose order, uneven filling of the orbitals or slight distortion can give a site a gradient or an asymmetry that the structure's symmetry forbids. Where it makes a site's atoms differ, the largest is given. An NQR line leaves out the hyperfine field of that order, which would split it.", "The remaining notes are on the crystal's structure and ground state.", "In our tests on oxides, the gap in r²SCAN with a U missed measured ones by 0.5 eV on average, and was about as often too wide as too narrow.", "r²SCAN+U can choose the wrong magnetic order, or give one to a crystal that really has none."], "caution": "Some of these results are doubtful; see the notes after them.", "structure": {"cell": {"a": 12.188, "b": 3.794, "c": 6.592, "beta": 106.46}, "sites": [["Nb", "2a", 0, 0, 0], ["V", "2a", 0.0996, 0, 0.5806], ["V", "2a", 0.2955, 0, 0.9723], ["V", "2a", 0.396, 0, 0.5442], ["O", "2a", 0.0636, 0, 0.2815], ["O", "2a", 0.1351, 0, 0.9065], ["O", "2a", 0.2496, 0, 0.6453], ["O", "2a", 0.3329, 0, 0.2887], ["O", "2a", 0.4617, 0, 0.9358], ["O", "2a", 0.5567, 0, 0.571], ["O", "2a", 0.8342, 0, 0.9838], ["O", "2a", 0.937, 0, 0.6281]], "relaxed_in": "r²SCAN+U (U = 1 eV on V)", "starting_structure": "a calculated one from the Materials Project"}, "values": {"sites": {"Nb": {"Vzz_1e21_V_per_m2": -6.82, "asymmetry": 0.34, "Vzz_axis": "towards a neighbouring O", "isotope": "93Nb", "quadrupole_coupling_size_MHz": 52.8, "highest_NQR_line_MHz": 8.71}, "V1": {"Vzz_1e21_V_per_m2": 6.55, "asymmetry": 0.5, "isotope": "51V", "quadrupole_coupling_size_MHz": 8.23, "highest_NQR_line_MHz": 1.72}, "V2": {"Vzz_1e21_V_per_m2": -7.41, "asymmetry": 0.16, "isotope": "51V", "quadrupole_coupling_size_MHz": 9.31, "highest_NQR_line_MHz": 1.99}, "V3": {"Vzz_1e21_V_per_m2": 6.49, "asymmetry": 0.12, "isotope": "51V", "quadrupole_coupling_size_MHz": 8.16, "highest_NQR_line_MHz": 1.75}, "O1": {"Vzz_1e21_V_per_m2": 1.27, "asymmetry": 0.06, "isotope": "17O", "quadrupole_coupling_size_MHz": 0.784, "highest_NQR_line_MHz": 0.235}, "O2": {"Vzz_1e21_V_per_m2": -1.18, "asymmetry": 0.93, "isotope": "17O", "quadrupole_coupling_size_MHz": 0.728, "highest_NQR_line_MHz": 0.195}, "O3": {"Vzz_1e21_V_per_m2": 2.14, "asymmetry": 0.39, "isotope": "17O", "quadrupole_coupling_size_MHz": 1.32, "highest_NQR_line_MHz": 0.386}, "O4": {"Vzz_1e21_V_per_m2": 0.95, "asymmetry": 0.15, "isotope": "17O", "quadrupole_coupling_size_MHz": 0.589, "highest_NQR_line_MHz": 0.176}, "O5": {"Vzz_1e21_V_per_m2": -2.65, "asymmetry": 0.68, "isotope": "17O", "quadrupole_coupling_size_MHz": 1.64, "highest_NQR_line_MHz": 0.457}, "O6": {"Vzz_1e21_V_per_m2": -6.03, "asymmetry": 0.44, "isotope": "17O", "quadrupole_coupling_size_MHz": 3.73, "highest_NQR_line_MHz": 1.08}, "O7": {"Vzz_1e21_V_per_m2": -4.57, "asymmetry": 0.8, "isotope": "17O", "quadrupole_coupling_size_MHz": 2.83, "highest_NQR_line_MHz": 0.773}, "O8": {"Vzz_1e21_V_per_m2": 2.78, "asymmetry": 0.49, "isotope": "17O", "quadrupole_coupling_size_MHz": 1.72, "highest_NQR_line_MHz": 0.495}}}, "ground_state": {"method": "r²SCAN+U", "program": "dft", "energy_above_hull_meV_per_atom": 27, "magnetic_order": "antiferromagnetic"}, "notes_on_the_results": {"notes": ["By Löwdin's projections, Nb's d orbitals hold 3.05 electrons, and dxy + dx²−y² − (dxz + dyz)/2 − dz² is +0.04, with z along the axis of Vzz. These counts move charge from anions to cations, so they compare only between sites with like neighbours, and to about 0.03 electron. A positive imbalance makes Vzz more positive, but uneven p orbitals, which aren't counted, often outweigh it.", "Where the asymmetry is near 1, Vzz's sign and axis say little.", "The remaining notes are on the crystal's structure and ground state.", "The electrons with a U may settle in several states, and this is the lowest that a search found in this cell."]}, "run_times": {"this_property": ["r²SCAN+U single point with electric field gradients (24 atoms, 144 k-points, spin-polarised): 4.0 min on 16 vCPUs (Intel Xeon).", "r²SCAN+U single point (24 atoms, 144 k-points, spin-polarised): 3.2 min on 16 vCPUs (AMD EPYC).", "Together these used 1.9 vCPU-hours."]}}